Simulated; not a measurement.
{"formula": "Bi2ZnO4", "space_group": "C2/m", "property": "Seebeck coefficient against doping and temperature", "of": {"carriers": "electrons"}, "method": {"name": "Boltzmann equation at a constant relaxation time, on r²SCAN's bands with spin–orbit coupling and without rVV10", "program": "The DFT code and BoltzTraP2 26.3.1", "known_error": "In our only tests with gaps over 1 eV in r²SCAN, on three oxides and TiCoSb, whose gaps reach 2.2 eV, it fell short of all 14 measured coefficients, typically by a third. Our checks add no k-points between the lines that a note describes, so a value can occasionally be off by several times what they show, above all where many bands cross near an edge, as in a supercell."}, "notes": ["Each mass is that of one parabolic band with as many electrons and the same conductivity or Seebeck coefficient.", "The values without an axis are for grains of all orientations side by side. In so low a symmetry the axes are the conductivity's principal ones, which are found anew at each doping and temperature.", "While one sign of carrier conducts, the coefficient depends on how the relaxation time changes with energy, and not on its length. The second set of values has scattering in proportion to the density of states, which in doped crystals missed measurements by more, nearly always falling short, and sometimes had the wrong sign.", "The highest power factor is sought among the dopings of 10¹⁷ to 10²¹ per cm³ that give the coefficient the carriers' own sign, and leave the Fermi level within 0.5 eV of the gap.", "Doping only moves the Fermi level in the static crystal's bands, which is crude at 10²¹ per cm³. Phonon drag and polarons are left out, and whether the crystal can be so doped or so heated isn't calculated.", "The remaining notes are on the crystal's structure and ground state.", "The gap of an oxide of Zn, Cd, In or tetravalent Sn in r²SCAN+rVV10 is often half the real one.", "With spin–orbit coupling a gap in r²SCAN+rVV10 is usually too narrow, so it needn't be nearer the real one than the gap without."], "caution": "The crystal's structure or ground state is in some doubt; see the notes after the results.", "structure": {"cell": {"a": 10.201, "b": 3.371, "c": 13.038, "beta": 112.34}, "sites": [["Bi", "4i", 0.2123, 0, 0.3657], ["Bi", "4i", 0.3422, 0, 0.1346], ["Zn", "2a", 0, 0, 0], ["Zn", "2c", 0, 0, 0.5], ["O", "4i", 0.0098, 0, 0.8529], ["O", "4i", 0.1547, 0, 0.6522], ["O", "4i", 0.3411, 0, 0.9696], ["O", "4i", 0.3744, 0, 0.53]], "relaxed_in": "r²SCAN+rVV10", "starting_structure": "a guess, made by putting other elements into a structure that a learned potential had relaxed, and scaling its cell"}, "values": {"net_doping_per_cm3": [1e+18, 1e+19, 1e+20, 1e+21], "seebeck_coefficient_microvolt_per_K": {"300 K": [-493, -298, -125, -29], "600 K": [-581, -384, -194, -54], "900 K": [-630, -432, -239, -76]}, "seebeck_coefficient_with_scattering_by_density_of_states_microvolt_per_K": {"300 K": [-437, -243, -85, -21], "600 K": [-535, -339, -158, -37], "900 K": [-590, -393, -203, -52]}, "seebeck_coefficient_by_axis_microvolt_per_K": {"best conducting": {"300 K": [-500, -305, -135, -27], "600 K": [-592, -394, -203, -53], "900 K": [-638, -440, -245, -76]}, "second": {"300 K": [-487, -291, -114, -31], "600 K": [-568, -370, -180, -56], "900 K": [-619, -421, -229, -75]}, "third": {"300 K": [-483, -288, -114, -31], "600 K": [-569, -371, -182, -56], "900 K": [-620, -422, -229, -79]}}, "conductivity_over_relaxation_time_1e18_per_ohm_m_s": {"300 K": [0.049, 0.49, 4.5, 34], "600 K": [0.043, 0.43, 4.1, 34], "900 K": [0.04, 0.4, 3.9, 33]}, "conductivity_over_relaxation_time_by_axis_1e18_per_ohm_m_s": {"best conducting": {"300 K": [0.077, 0.76, 7.4, 64], "600 K": [0.073, 0.73, 7.2, 63], "900 K": [0.07, 0.7, 6.9, 61]}, "second": {"300 K": [0.048, 0.48, 4.3, 28], "600 K": [0.039, 0.39, 3.6, 27], "900 K": [0.034, 0.34, 3.2, 26]}, "third": {"300 K": [0.022, 0.22, 1.9, 11], "600 K": [0.018, 0.18, 1.6, 12], "900 K": [0.015, 0.15, 1.5, 11]}}, "undoped_seebeck_coefficient_microvolt_per_K": {"900 K": -591}, "undoped_seebeck_coefficient_with_scattering_by_density_of_states_microvolt_per_K": {"900 K": -880}, "undoped_seebeck_coefficient_by_axis_microvolt_per_K": {"best conducting": {"900 K": -668}, "second": {"900 K": -375}, "third": {"900 K": -805}}, "undoped_conductivity_over_relaxation_time_1e18_per_ohm_m_s": {"900 K": 4e-05}, "undoped_conductivity_over_relaxation_time_by_axis_1e18_per_ohm_m_s": {"best conducting": {"900 K": 6.8e-05}, "second": {"900 K": 3.8e-05}, "third": {"900 K": 1.4e-05}}, "undoped_carriers_of_each_sign_per_cm3": {"900 K": 750000000000000.0}, "fermi_level_above_the_conduction_band_bottom_eV": {"300 K": [-0.08, -0.02, 0.07, 0.33], "600 K": [-0.22, -0.1, 0.03, 0.33], "900 K": [-0.39, -0.21, -0.01, 0.32]}, "conductivity_mass_in_electron_masses": {"300 K": [0.58, 0.58, 0.62, 0.82], "600 K": [0.65, 0.65, 0.68, 0.84], "900 K": [0.71, 0.71, 0.73, 0.86]}, "seebeck_mass_in_electron_masses": {"300 K": [1.0, 1.0, 1.0, 0.95], "600 K": [0.99, 0.99, 0.98, 0.91], "900 K": [0.96, 0.96, 0.96, 0.87]}, "highest_power_factor_over_relaxation_time_1e10_W_per_m_K2_s": {"300 K": 7.2, "600 K": 16, "900 K": 26}, "doping_at_that_power_factor_per_cm3": {"300 K": 8e+19, "600 K": 2e+20, "900 K": 3e+20}, "seebeck_coefficient_at_that_power_factor_microvolt_per_K": {"300 K": -143, "600 K": -159, "900 K": -155}, "gap_of_these_bands_eV": 1.95}, "ground_state": {"method": "r²SCAN+rVV10", "program": "dft", "energy_above_hull_meV_per_atom": 84, "magnetic_order": "none"}, "notes_on_the_results": {"notes": ["The bands have a gap of 1.95 eV, against a gap of 2.16 eV without spin–orbit coupling.", "The sums count the calculated bands' states within 1.2 eV of the band edges, with BoltzTraP2's limit on the Fermi function's argument (fd._FD_XMAX) set to 60. For the second set, our script finds the mean squared velocity at each energy in bins of 0.005 meV, on up to eight randomly shifted k-meshes.", "BoltzTraP2 interpolated the bands from 2,403 k-points that symmetry leaves distinct, and misses further points near the edges by about 1 meV. The crystal's lattice planes lie up to 12.1 Å apart, so each k-point near a band edge was put on a line of 16 across the zone, at right angles to those planes. As a check, the sums were repeated with lines of half as many, and with a Fourier series that is smoother from one line to the next, each time with other random shifts. That changes the given tables of Seebeck coefficients and conductivities by 3% or less, with a coefficient's size taken as at least 86 μV/K and at most 500.", "The undoped values hang on the gap, and the coefficient above all on the assumption that electrons and holes have the same relaxation time. At 900 K they hold only for a perfect crystal, since a real one's defects can outnumber so few carriers. At 300 and 600 K so few carriers cross the gap that they aren't given.", "The remaining notes are on the crystal's structure and ground state.", "The crystal's relaxation moved far from the starting structure.", "Another structure of this formula, one built by analogy with a form of ZnSb₂O₄, in space group P4_2/mbc, lies 30 meV per atom below the crystal."]}, "run_times": {"this_property": ["r²SCAN single point (14 atoms, 64 k-points): 7 s on 4 vCPUs (AMD EPYC).", "r²SCAN single point (14 atoms, 225 k-points): 6 s on 16 vCPUs (AMD EPYC).", "r²SCAN single point with band energies (14 atoms, 64 k-points, bands at 104 k-points): 7 s on 16 vCPUs (AMD EPYC).", "r²SCAN single point with band energies (14 atoms, 64 k-points, bands at 17 k-points): 10 s on 4 vCPUs (AMD EPYC).", "r²SCAN+SOC single point with band energies, 3 runs (14 atoms, 64 k-points): from 20 s (bands at 64 k-points) to 38 s (bands at 125 k-points) on 16 vCPUs (AMD EPYC), summing to 90 s.", "r²SCAN+SOC single point with band energies, 9 runs (14 atoms, 64 k-points): from 33 s to 2.3 min (both of those: bands at 237 k-points) on 16 vCPUs (Intel Xeon), summing to 11 min.", "BoltzTraP2, band interpolation and Boltzmann transport, 3 runs (14 atoms, 10 bands): from 16 s (1,207 irreducible k-points) to 74 s (2,403 irreducible k-points) on 4 vCPUs (AMD EPYC), summing to 2.7 min.", "Together these used 3.5 vCPU-hours."]}}